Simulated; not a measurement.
{"property": "formation energy and charge levels of a defect in a 2D semiconductor or insulator", "host": "monolayer WTe₂ (2H)", "formula": "WTe2", "defect": "Se on a site of Te", "symbol": "Se_Te", "series": ["Atoms on a site of Te, in monolayer WTe₂, with what is put in changing", "Monolayers with Se on the site of an anion, with the host changing"], "method": "Plane-wave PAW DFT in our DFT code, on a free-standing monolayer that repeats only in its plane, with no symmetry and no vibrations. r²SCAN+rVV10 made 52 rough relaxations in a cell of 36 sites at one k-point, from different sites, remade bonds, random moves and net spins, and from the lowest neutral shapes among 120 relaxations in a learned potential. The search had no starts from the learned potential PET-MAD. In 3,051 other cases its starts gave a neutral form over 0.1 eV (4% of a typical gap) below the other first starts' in 1.0%, and such a form of another defect in 2.4%. That test covered only neutral states. r²SCAN+rVV10 relaxed the lowest few at each charge in the main cell of 108 sites at Γ, and HSE06, which has no dispersion here, relaxed the lowest few of those, and each charge's shape at the next. r²SCAN+rVV10 also tried HSE06's lowest. rev-vdW-DF2 relaxed only r²SCAN+rVV10's lowest, or failing that HSE06's. Each of these three functionals has its own lattice, which is held. Forces were brought under 0.025 eV/Å. The charges from −2 to +2 were tried. The screened hybrid is a single point on HSE06's structure. It is r²SCAN with a share of exact exchange that follows the sheet's calculated screening, from 5% at short range to 100% at long range. Spin–orbit coupling is only in the values that name it, which are single points with any moment along the normal. Each listed charge's lowest state in the main cell was tested by our DFT code's search for lower electronic states. A charged cell is corrected to a lone defect by our own form of the dielectric-slab correction (after Komsa and others, Phys. Rev. X 4, 031044), with r²SCAN+rVV10's static polarisabilities and the far atoms' potentials.", "lab_check_and_known_error": "This kind missed its lab check for levels, sites and ionisation energies, and passed it for the type of doping. The levels were measured by tunnelling in Mo and W dichalcogenides on substrates, while these sheets are free, and are themselves uncertain by 0.1 to 0.35 eV. With spin–orbit shifts added, HSE06's one-electron levels missed 21 measured depths by 0.30 eV on average (14% of the gap, against a mark of 10%), mostly by being shallower, and ordered 87% of clearly different pairs rightly. Its charge transition levels missed 12 by 0.29 eV (15%), the screened hybrid's by 0.27 (14%), and both ordered only 55% rightly. HSE06 had the measured type of doping in 24 of 26 cases, and the site, shape or spin in 10 of 14, some of them measured on thicker crystals, and two hosts' ionisation energies missed by 3% on average. Before doubtful measurements were set aside those were 25 of 29, 10 of 15 and, for three hosts, 6%. No formation energy was checked against a measurement. In r²SCAN+rVV10, and mostly in Mo and W dichalcogenides, a cell about twice as large moved formation energies and levels by 0.02 eV on average (under 1% of the mean energy or gap), though a shallow carrier's can move by 0.2. In that functional VASP repeated 49 formation energies to 0.02 eV on average (0.7% of their mean size), and 99 levels to under 0.01 eV (0.3% of the gap). In 59 cases from across this kind, a search with three times the starts found an HSE06 state that was over 0.1 eV lower (4% of a typical gap) at 10 of 195 charges, by up to 0.85 eV, though at none in a Mo or W dichalcogenide.", "definitions": "A defect counts as named while its guests stay near their sites and no other atom leaves its own by most of a bond. Other defects of the same atoms, such as swaps, weren't searched in full. Charge transition levels are thermodynamic, between the lowest shapes and spins found at each charge, and include the weakly screened energy of charging a sheet in vacuum. Of the band gaps, only the screened hybrid's and G₀W₀'s have that energy too, so a level just beyond another method's edge (a negative depth) can be inside a free sheet's gap. The screened hybrid's depths can be a few tenths of an eV too large, as its gap is mostly wider than G₀W₀'s and lacks spin–orbit coupling. A substrate or a dielectric would narrow the gap, and make donors and acceptors shallower. A carrier spreads over the cell if its mean weight on the outer half of the atoms is over 60% of that on all. A charge that is only such a carrier isn't counted, and a method that doesn't hold a charge has no value for its levels. A defect that is positive at mid-gap acts as a donor, and one that is negative as an acceptor, while a neutral one may still be a deep trap. There two charges are given where a level lies within 0.1 eV, and a neutral defect's spread carrier counts as given up. The screening length is 2π times the in-plane polarisability. One-electron levels are Kohn–Sham eigenvalues above that method's valence band, aligned by the far atoms with no charge correction. They're among the ten bands on either side of the last filled one, less those that spread over the cell. Without spin or spin–orbit coupling each holds two electrons. HSE06's solid reservoirs have r²SCAN+rVV10's cells, which are scaled to its own minimum unless they hold layers, chains or molecules. In a limit that is rich in one of the host's elements, the monolayer sets the other's, and no further compound is considered. A method in which the monolayer is unstable against its elements has no such limits. Heights count from the bent sheet, and nearest atoms are in Å from the defect's middle, with z along the normal. Moments are Hirshfeld's. A small v is a vacancy.", "notes": ["This semiconducting 2H form of WTe₂ is metastable. In r²SCAN+rVV10 the 1T′ monolayer is 0.12 eV lower for each formula unit.", "At the charge +2, r²SCAN+rVV10 didn't hold a further hole at the defect.", "At the charge +1, r²SCAN+rVV10 didn't hold a further hole at the defect.", "At the charge -1, r²SCAN+rVV10 didn't hold a further electron at the defect.", "At the charge -2, r²SCAN+rVV10 didn't hold a further electron at the defect."], "host_values": {"lattice_constants_Å": {"HSE06": [3.52], "r²SCAN+rVV10": [3.538], "rev-vdW-DF2": [3.541]}, "bonds_in_HSE06_Å": {"W–Te": [2.71]}, "band_gap_eV": {"HSE06": 1.53, "screened hybrid": 1.9, "r²SCAN+rVV10": 1.18, "rev-vdW-DF2": 1.1, "r²SCAN+rVV10 with spin–orbit coupling": 0.86, "G₀W₀ from r²SCAN, on HSE06's structure": 1.71}, "valence_band_from_the_vacuum_eV": {"HSE06": -5.0, "screened hybrid": -5.2, "r²SCAN+rVV10": -4.88, "rev-vdW-DF2": -4.9, "r²SCAN+rVV10 with spin–orbit coupling": -4.59}, "static_screening_length_in_r²SCAN+rVV10_Å": 61.4, "carriers_trapped_by_the_perfect_sheet": {"about": "In the same cells and methods, the sheet with no defect was searched for a pair of holes or of electrons that traps itself, from joined atoms and broken bonds, and in HSE06 for a single carrier, from a few distortions. A positive depth means that they are lower trapped than in the band, and a negative one that the state is metastable. No barrier to trapping was calculated, and none of this was checked against a measurement.", "states": [{"carriers": "an electron", "structure_in_HSE06": "No bond is made or broken. The largest moment is 0.49 μB, on W.", "transition": "(0/-1)", "below_the_conduction_band_eV": {"HSE06": -0.28, "screened hybrid": -0.08}}]}, "formation_energy_eV_per_formula_unit": {"HSE06": -0.39, "r²SCAN+rVV10": 0.01, "rev-vdW-DF2": 0.06}}, "formation_energy_when_neutral_eV": {"from solid Se (P3_121) and solid Te (P3_121)": {"HSE06": -0.7, "r²SCAN+rVV10": -0.74, "rev-vdW-DF2": -0.7}, "on the two limits": "They are lower bounds, since a guest's own compounds with the host's elements may form first, which can raise them by several eV.", "W-rich, with Se from solid Se (P3_121)": {"HSE06": -0.9}, "Te-rich, with Se from solid Se (P3_121)": {"HSE06": -0.7}}, "charge_with_the_Fermi_level_at_mid_gap": {"HSE06": "0", "screened hybrid": "0", "r²SCAN+rVV10": "0", "rev-vdW-DF2": "0"}, "charges_stable_within_the_gap": {"HSE06": [0], "screened hybrid": [0]}, "charge_transition_levels": [], "agreement_of_the_methods": "HSE06, r²SCAN+rVV10 and rev-vdW-DF2 agree on the sign of the formation energy from the elements, and span 0.04 eV, or 5% of the largest. HSE06, screened hybrid, r²SCAN+rVV10 and rev-vdW-DF2 agree on its charge at mid-gap.", "states": [{"charge": 0, "method": "HSE06", "net_spin_μB": 0, "structure": "One Se lies 0.23 Å inwards from a site of Te, with 3 W at 2.53 Å.", "Bader_charges_e": ["Se -0.67"], "one_electron_levels_in_the_gap_eV": {"HSE06": [], "r²SCAN+rVV10 with spin–orbit coupling": []}, "nearest_atoms": ["Se 0.00 0.00 1.54", "W 0.00 -1.97 -0.05", "W -1.71 0.99 -0.05", "W 1.71 0.99 -0.05", "Te 0.00 0.00 -1.91", "Te -1.74 3.01 1.76", "Te 1.74 -3.01 1.76", "Te 1.74 3.01 1.76", "Te -1.74 -3.01 1.76", "Te -3.48 0.00 1.76", "Te 3.48 0.00 1.76"]}], "run_times": ["r²SCAN+rVV10 single point in our DFT code (36 atoms): 15 s on 4 vCPUs (AMD EPYC).", "r²SCAN+rVV10 rough relaxations of the search, up to eight in turn, in our DFT code, 13 runs (36 atoms): 22 to 1,147 s each on 4 vCPUs (AMD EPYC, AMD EPYC 9755).", "relaxations with a learned potential, and not DFT (36 atoms): 6 s on one shared H100.", "r²SCAN+rVV10 single point in our DFT code, 3 runs (108 atoms): 45 to 114 s each on 16 vCPUs (AMD EPYC, AMD EPYC 9755).", "r²SCAN+rVV10 relaxation in our DFT code, 5 runs (108 atoms): 154 to 692 s each on 16 vCPUs (AMD EPYC 9755).", "HSE06 single point in our DFT code (108 atoms): 13 s on one H100.", "HSE06 relaxation in our DFT code (108 atoms): 13 s on one H100.", "HSE06 search for a lower electronic state in our DFT code (108 atoms): 59 s on one H100.", "r²SCAN+rVV10 search for a lower electronic state in our DFT code (108 atoms): 939 s on 16 vCPUs (AMD EPYC 9755).", "screened hybrid single point in our DFT code (108 atoms): 33 s on one H200.", "screened hybrid single point with a search for a lower electronic state in our DFT code (108 atoms): 52 s on one H100.", "rev-vdW-DF2 single point in our DFT code (108 atoms): 26 s on 16 vCPUs (AMD EPYC).", "rev-vdW-DF2 relaxation with a search for a lower electronic state in our DFT code (108 atoms): 105 s on 16 vCPUs (AMD EPYC 9755).", "r²SCAN+rVV10 spin–orbit single point in our DFT code (108 atoms): 17 s on one H200.", "r²SCAN+rVV10 spin–orbit single point with a search for a lower electronic state in our DFT code (108 atoms): 27 s on one H100."]}